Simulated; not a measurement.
{"formula": "YSc3Se6", "space_group": "P2_1/m", "property": "point defect", "of": {"defect": "Mg on Y's site"}, "method": {"name": "DD-RSH-CAM supercell at one k-point, with the atoms held where r²SCAN left them after a search in PBEsol, and corrected for its size", "program": "VASP 6.6.1, with our DFT code for the band gap and the permittivities, and pydefect 0.10.1 for the correction", "known_error": "Four deep acceptors' levels were 0.4 to 1.2 eV deeper than measured."}, "notes": ["Charges from +1 to −1 were calculated, in a supercell of 60 atoms whose images lie 11.4 Å apart. There, at one mean-value k-point, away from Γ, VASP relaxed eight defect structures with PBEsol, and then, with r²SCAN, the best at each charge that the defect held. A relaxation stops, often at its first step in the second functional, once it is predicted to gain under 4 meV more in the first or 8 meV in the second, and that gain is counted. One that runs out of steps may have up to 50 meV left. The size correction (after Kumagai and Oba) uses a static permittivity of 18 to 22 by axis.", "Only the nearest neighbours are listed, so longer bonds may be left out.", "A shallow level's depth isn't the hybrid's own, since the model takes its mass and permittivity from the study in r²SCAN."], "caution": "Some of these results are doubtful; see the notes after them.", "values": {"host_band_gap_eV": 1.32, "stable_charges": [0, -1], "transition_levels": [{"charges": "0/-1", "above_valence_band_eV": 0.03, "below_conduction_band_eV": 1.29, "kind": "shallow acceptor"}]}, "structure": {"cell": {"a": 11.561, "b": 3.909, "c": 11.381, "beta": 112.37}, "sites": [["Y", "2e", 0.0491, 0.25, 0.2056], ["Sc", "2e", 0.1662, 0.25, 0.5957], ["Sc", "2e", 0.437, 0.25, 0.338], ["Sc", "2e", 0.7058, 0.25, 0.9802], ["Se", "2e", 0.1064, 0.25, 0.9684], ["Se", "2e", 0.3923, 0.25, 0.5616], ["Se", "2e", 0.4534, 0.25, 0.113], ["Se", "2e", 0.7418, 0.25, 0.757], ["Se", "2e", 0.7911, 0.25, 0.2385], ["Se", "2e", 0.9264, 0.25, 0.5878]], "relaxed_in": "r²SCAN", "starting_structure": "a calculated one from the Alexandria database"}, "ground_state": {"method": "r²SCAN", "program": "our DFT code", "energy_above_hull_meV_per_atom": 38, "magnetic_order": "none"}, "notes_on_the_results": {"notes": ["VASP then ran DD-RSH-CAM on two of the defect's structures and on the perfect cell, with the atoms held. Those are the states that were stable in r²SCAN or might become so, and the hybrid hasn't tested any other charge. The valence-band top is the perfect cell's highest level, moved by r²SCAN's step from its k-point to the true top, and the gap of 1.3 eV is DD-RSH-CAM's by our DFT code. DD-RSH-CAM's share of exact exchange falls from 100% at short range to 12% at long range, which is the inverse of the crystal's electronic permittivity, and is half way between at 0.4 Å.", "As the Fermi level rises through the gap, the defect's charge goes from 0 to −1. (0/−1) is shallow: no deeper state of its hole was found, and a hydrogen-like model with a calculated band mass of 0.72 free-electron masses binds it by roughly 0.025 eV. No positive state was found to be stable in the gap.", "Counting from the valence-band top, the study from r²SCAN's energies, in HSE06's gap of 1.2 eV, has (0/−1) shallow, about 0.025 eV from the valence-band top by a hydrogen-like model.", "At a charge of −1, it has 8 Se at 2.70 to 3.24 Å, where Y had 8 Se at 2.87 to 3.14 Å.", "In DD-RSH-CAM some of the charge is in a band at a charge of 0, so that state is left out.", "These further numbers aren't settled. A state at a charge of 0 isn't counted, since some of the charge is in a band. If it is counted, then by DD-RSH-CAM's own states, at 0 and −1, (0/−1) lies 0.11 eV above the valence-band top. The energy of so spread a hole depends on the cell. At its one k-point, the perfect crystal's highest filled level lies 0.20 eV below the valence-band top, and the hole gains up to 0.19 eV by exchange with itself.", "The remaining notes are on the crystal's structure and ground state.", "At its size, the gap in r²SCAN is typically 20 to 40% too narrow, by our tests, and can be under half the real one."]}, "run_times": {"this_property": ["Our DFT code, r²SCAN DFPT permittivity and Born charges with their ground state (20 atoms, 90 k-points, further k-points of its own for the field's response): 3.4 min on 16 vCPUs (Intel Xeon).", "Our DFT code, RPA@r²SCAN dielectric matrix at one q-point with its ground state (20 atoms, 2 k-points, 1,984 empty bands, 150 eV screening cutoff): 2.4 min on 16 vCPUs (Intel Xeon).", "Our DFT code, DD-RSH-CAM single point (20 atoms, 48 k-points): 5.4 min on 32 vCPUs (Intel Xeon).", "Our DFT code, r²SCAN single point (20 atoms, 24 k-points): 44 s on 4 vCPUs (Intel Xeon).", "Our DFT code, HSE06 single point (20 atoms, 48 k-points): 3.9 min on 32 vCPUs (Intel Xeon).", "Our DFT code, r²SCAN single point with band energies (20 atoms, 48 k-points, bands at 4 k-points): 11 s on 16 vCPUs (AMD EPYC).", "Our DFT code, r²SCAN DFPT Γ-point phonons, permittivity and Born charges with their ground state (20 atoms, 90 k-points, further k-points of its own for the field's response): 5.5 min on 16 vCPUs (AMD EPYC).", "pydefect, finite-size charge corrections, 8 runs: 2 s each on 4 vCPUs, summing to 16 s.", "Its runs, timed or not, include those on the perfect crystal, and the semilocal search for the defect's structures."]}}